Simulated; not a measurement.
{"formula": "LiZr2(PO4)3", "space_group": "P2_1/c", "property": "band gap", "method": {"name": "HSE06, without phonons or spin–orbit coupling, but for the values that name the coupling", "program": "dft"}, "structure": {"cell": {"a": 8.859, "b": 8.975, "c": 15.15, "beta": 124.95}, "sites": [["Li", "4e", 0.0307, 0.2239, 0.322], ["Zr", "4e", 0.144, 0.5455, 0.3896], ["Zr", "4e", 0.3711, 0.5255, 0.122], ["P", "4e", 0.0305, 0.0995, 0.6452], ["P", "4e", 0.2435, 0.6228, 0.6467], ["P", "4e", 0.453, 0.2493, 0.9881], ["O", "4e", -0.0006, 0.2475, 0.1803], ["O", "4e", 0.0571, 0.52, 0.2269], ["O", "4e", 0.0823, 0.5963, 0.6573], ["O", "4e", 0.1395, 0.5577, 0.9647], ["O", "4e", 0.1784, 0.5841, 0.5309], ["O", "4e", 0.202, 0.1062, 0.6451], ["O", "4e", 0.2668, 0.1656, 0.9206], ["O", "4e", 0.294, 0.7125, 0.1691], ["O", "4e", 0.3907, 0.6376, 0.4432], ["O", "4e", 0.4048, 0.5224, 0.7247], ["O", "4e", 0.4443, 0.1445, 0.5632], ["O", "4e", 0.4822, 0.1694, 0.4109]], "relaxed_in": "r²SCAN", "starting_structure": "a measured one from the Crystallography Open Database"}, "values": {"band_gap_eV": 6.29, "gap_type": "direct", "valence_top_at": "Γ", "conduction_bottom_at": "Γ", "least_direct_gap_eV": 6.29, "band_gap_with_spin_orbit_eV": 6.29}, "ground_state": {"method": "r²SCAN", "program": "dft", "energy_above_hull_meV_per_atom": 0, "band_gap_eV": 5.07, "magnetic_order": "none"}, "notes_on_the_results": {"notes": ["Spin–orbit coupling doesn't change the gap in r²SCAN on this structure, and so is taken not to change HSE06's."], "on_the_method": {"known_error": "In our tests on 19 crystals other than halides to which it gave over 6 eV, HSE06 missed the measured gap, mostly an edge of absorption, by 0.65 eV on average, and was usually too narrow."}}, "run_times": {"this_property": ["HSE06 single point with band energies (72 atoms, 8 k-points, bands at 4 k-points): 40 s on 32 vCPUs (AMD EPYC).", "r²SCAN+SOC single point with band energies (72 atoms, 12 k-points, with a search for the band edges over many further k-points): 77 s on 16 vCPUs (AMD EPYC).", "Together these used 42 vCPU-minutes.", "Of these, the runs added for a study of the band edges with spin–orbit coupling (methods run: r²SCAN+SOC) used 21 vCPU-minutes.", "A calculation may also rest on runs that weren't added for it."]}}